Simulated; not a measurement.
{"formula": "SrYAuSe3", "space_group": "P2_1/m", "property": "band gap under pressure", "method": {"name": "r²SCAN+rVV10, from cells of slightly less and more volume with the shape and atoms relaxed, at 0 K", "program": "our DFT code", "known_error": "In our tests of r²SCAN on nine mostly stiff crystals without moments, the gap's dE/d ln V was on average 1.0 eV from the measured one and its dE/dP 7 meV per GPa, though a soft crystal's error per GPa can be many times that."}, "notes": ["The slopes leave out spin–orbit coupling, which can change them."], "caution": "The crystal's structure or ground state is in some doubt; see the notes after the results.", "values": {"gap_slope_with_pressure_meV_per_GPa": -37.0, "gap_slope_with_log_volume_eV": 1.86, "least_direct_gap_slope_with_log_volume_eV": 1.86, "hydrostatic_bulk_modulus_GPa": 50.2}, "structure": {"cell": {"a": 8.281, "b": 4.116, "c": 9.317, "beta": 104.65}, "sites": [["Sr", "2e", 0.2045, 0.25, 0.2492], ["Y", "2e", 0.68, 0.25, 0.1683], ["Au", "2e", 0.1074, 0.25, 0.5814], ["Se", "2e", 0.0874, 0.25, 0.8617], ["Se", "2e", 0.566, 0.25, 0.85], ["Se", "2e", 0.7194, 0.25, 0.4808]], "relaxed_in": "r²SCAN+rVV10", "starting_structure": "a calculated one from the Open Quantum Materials Database"}, "ground_state": {"method": "r²SCAN+rVV10", "program": "our DFT code", "energy_above_hull_meV_per_atom": 44, "band_gap_eV": 0.4, "band_gap_with_spin_orbit_eV": 0.36, "magnetic_order": "none"}, "repeats": [{"of": "a calculation under pressure", "report": ["This is VASP's calculation of the response to pressure, in r²SCAN+rVV10, after the crystal was relaxed again.", "Under pressure: with 2% less and more volume (steps of 0.02 in ln V), and the shape and atoms relaxed, the pressure changes by +1.03 and −0.97 GPa, which is a bulk modulus of 50.0 GPa.", "The r²SCAN+rVV10 gap changes by −40 meV when squeezed and by +33 meV when stretched, so dE/d ln V is 1.81 eV and dE/dP is −36.2 meV per GPa.", "The gap stays direct, so the least direct gap has the same slope.", "To allow for noise, this repeat takes a kink 1.5 times as large as a first run would. It may leave a strained cell's shape less fully relaxed, and doesn't refine its search for the band edges."], "run_times": {"this_calculation": ["The learned potential PET-OMat, finite-difference Hessian to precondition DFT's relaxation, 6 runs (12 atoms): 12 to 16 s each on 4 vCPUs (AMD EPYC), summing to 84 s."]}}], "notes_on_the_results": {"notes": ["With 2% less and more volume (steps of 0.02 in ln V), and the shape and atoms relaxed, the pressure changes by +1.04 and −0.97 GPa, which is a bulk modulus of 50.2 GPa. Each 1% of volume changes a by 0.62%, b by 0.24% and c by 0.14%, and the angles too.", "The r²SCAN+rVV10 gap changes by −40 meV when squeezed and by +34 meV when stretched, so dE/d ln V is 1.86 eV and dE/dP is −37.0 meV per GPa.", "The gap stays direct, so the least direct gap has nearly the same slope.", "The remaining notes are on the crystal's structure and ground state.", "In r²SCAN+rVV10, a gap as narrow as this crystal's is often half the real one, or less."]}, "run_times": {"this_property": ["Our DFT code, r²SCAN+rVV10 relaxation in a fixed cell, 9 runs (12 atoms, 120 k-points): from 16 s (3 steps) to 38 s (5 steps) on 16 vCPUs (AMD EPYC), summing to 3.4 min.", "Our DFT code, r²SCAN+rVV10 single point with band energies, 3 runs (12 atoms): from 10 s to 16 s (both of those: 80 k-points, bands at 45 k-points) on 16 vCPUs (AMD EPYC), summing to 36 s.", "Together these used 64 vCPU-minutes."]}}